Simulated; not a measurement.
{"formula": "PbTe", "space_group": "Fm-3m", "property": "point defect", "of": {"defect": "La on Pb's site"}, "method": {"name": "DD-RSH-CAM supercell at one k-point, with the atoms held where r²SCAN+rVV10 left them after a search in PBEsol, and corrected for its size", "program": "VASP 6.6.1, with our DFT code for the band gap and the permittivities, and pydefect 0.10.1 for the correction", "known_error": "Seventeen donors' levels were 0.19 eV from measured ones on average, but the six deeper than 0.1 eV were 0.4 off and the worst 1.7."}, "notes": ["Charges from +1 to −1 were calculated, in a supercell of 54 atoms whose images lie 13.8 Å apart. There, at one mean-value k-point, away from Γ, VASP relaxed nine defect structures with PBEsol, and then, with r²SCAN+rVV10, the best at each charge that the defect held. A relaxation stops, often at its first step in the second functional, once it is predicted to gain under 4 meV more in the first or 8 meV in the second, and that gain is counted. One that runs out of steps may have up to 50 meV left. The size correction (after Kumagai and Oba) uses a static permittivity of over 200.", "VASP then ran DD-RSH-CAM on two of the defect's structures and on the perfect cell, with the atoms held. Those are the states that were stable in r²SCAN or might become so, with any other spin that lay lowest in PBEsol but that neither of the two could hold, and the hybrid hasn't tested any other charge. The valence-band top is the perfect cell's highest level, moved by r²SCAN's step from its k-point to the true top, and the gap of 0.9 eV is DD-RSH-CAM's by our DFT code. These values leave out spin–orbit coupling, which narrows the ground state's gap by 0.93 eV. DD-RSH-CAM's share of exact exchange falls from 100% at short range to 4% at long range, which is the inverse of the crystal's electronic permittivity, and is half way between at 0.4 Å.", "Only the nearest neighbours are listed, so longer bonds may be left out.", "A shallow level's depth isn't the hybrid's own, since the model takes its mass and permittivity from the study in r²SCAN.", "The remaining notes are on the crystal's structure and ground state.", "The ground state's two gaps alone don't show whether spin–orbit coupling has inverted the bands.", "Without spin–orbit coupling, the gap in r²SCAN+rVV10 of a compound of Pb, Bi or Po can be far wider than the real one, as it is in PbTe and Bi₂Te₃.", "With spin–orbit coupling a gap in r²SCAN+rVV10 is usually too narrow, unless the bands are inverted, so it needn't be nearer the real one than the gap without."], "caution": "Some of these results are doubtful; see the notes after them.", "structure": {"cell": {"a": 6.491}, "sites": [["Pb", "4a", 0, 0, 0], ["Te", "4b", 0.5, 0.5, 0.5]], "relaxed_in": "r²SCAN+rVV10", "starting_structure": "a calculated one from the Materials Project"}, "values": {"host_band_gap_eV": 0.93, "stable_charges": [1, 0], "transition_levels": [{"charges": "+1/0", "above_valence_band_eV": 0.93, "below_conduction_band_eV": 0.0, "kind": "shallow donor"}]}, "ground_state": {"method": "r²SCAN+rVV10", "program": "our DFT code", "energy_above_hull_meV_per_atom": 0, "magnetic_order": "none"}, "notes_on_the_results": {"notes": ["As the Fermi level rises through the gap, the defect's charge goes from +1 to 0. (+1/0) is shallow: no deeper state of its electron was found, and a hydrogen-like model with a calculated band mass of 0.18 free-electron masses binds it by under 0.01 eV. No negative state was found to be stable in the gap.", "Counting from the valence-band top, the study from r²SCAN+rVV10's energies, in HSE06's gap of 1.1 eV, has (+1/0) shallow, under 0.01 eV from the conduction-band bottom by a hydrogen-like model.", "At a charge of +1, it has 6 Te at 3.22 Å, where Pb had 6 Te at 3.25 Å.", "In DD-RSH-CAM some of the charge is in a band at a charge of 0, so that state is left out.", "Where La has a partly filled d or f shell, its levels are less sure, since its structures and spins come from semilocal functionals, and a hybrid too can misplace such a shell. At a charge of −1 the extra electrons spread widely from each of the search's usual starting structures that settled in PBEsol, whose conduction band lies too low. So three distorted starting structures were relaxed again at a k-point where that band lies 0.48 eV higher. None gave a settled structure with those electrons localised in the gap. A DX centre isn't ruled out.", "These further numbers aren't settled. A state at a charge of 0 isn't counted, since some of the charge is in a band. If it is counted, then by DD-RSH-CAM's own states, at +1 and 0, (+1/0) lies 0.25 eV inside the conduction band. The energy of so spread an electron depends on the cell. At its one k-point, the perfect crystal's lowest empty level lies 0.33 eV above the conduction-band bottom, and the electron gains up to 0.07 eV by exchange with itself.", "The remaining notes are on the crystal's structure and ground state.", "The crystal's relaxation moved far from the starting structure.", "The crystal's relaxation began in space group Pnma with 8 atoms in the primitive cell, and ended within 0.03 Å of the higher symmetry of space group Fm-3m."]}, "run_times": {"this_property": ["Our DFT code, r²SCAN DFPT permittivity and Born charges with their ground state (2 atoms, 7×7×7 k-mesh, 11×11×11 k-mesh for the density and further k-points of its own for the field's response): 34 s on 4 vCPUs (AMD EPYC).", "Our DFT code, RPA@r²SCAN dielectric matrix at one q-point with its ground state (2 atoms, 2×2×2 k-mesh, 614 empty bands, 150 eV screening cutoff): 3 s on 4 vCPUs (AMD EPYC).", "Our DFT code, DD-RSH-CAM single point (2 atoms, 6×6×6 k-mesh): 8 s on 16 vCPUs (AMD EPYC).", "Our DFT code, DD-RSH-CAM's screened stand-in single point with band energies (2 atoms, 6×6×6 k-mesh, bands at 1 k-point): 15 s on 16 vCPUs (AMD EPYC).", "Our DFT code, r²SCAN single point, 2 runs (2 atoms): 3 s (8×8×8 k-mesh) and 6 s (5×5×5 k-mesh) on 4 vCPUs (Intel Xeon).", "Our DFT code, r²SCAN single point with band energies, 3 runs (2 atoms): from 3 s (5×5×5 k-mesh, bands at 47 k-points) to 6 s (5×5×5 k-mesh, bands at 13 k-points) on 4 vCPUs, summing to 13 s.", "Our DFT code, HSE06 single point with band energies (2 atoms, 6×6×6 k-mesh, bands at 1 k-point): 8 s on 16 vCPUs (AMD EPYC).", "Our DFT code, r²SCAN DFPT Γ-point phonons, permittivity and Born charges with their ground state (2 atoms, 7×7×7 k-mesh, 11×11×11 k-mesh for the density and further k-points of its own for the field's response): 46 s on 4 vCPUs (AMD EPYC).", "Our DFT code, r²SCAN DFPT Γ-point phonons with their ground state (2 atoms, 11×11×11 k-mesh): 12 s on 4 vCPUs (AMD EPYC).", "pydefect, finite-size charge corrections, 9 runs: 2 to 3 s each on 4 vCPUs (AMD EPYC), summing to 21 s.", "Its runs, timed or not, include those on the perfect crystal, and the semilocal search for the defect's structures."]}}